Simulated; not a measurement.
{"property": "XPS core-level shifts at a defect", "host": "Hf₀.₅Zr₀.₅O₂ in hafnia's polar orthorhombic form, with Hf and Zr in alternate (001) planes", "formula": "HfZrO4", "space_group": "Pc", "defect": "an interstitial H next to an interstitial H", "symbol": "H_i–H_i(-2)", "charge": -2, "series": ["Core-level shifts of the host's atoms around an interstitial guest next to an interstitial H in Hf₀.₅Zr₀.₅O₂ in hafnia's polar orthorhombic form, with Hf and Zr in alternate (001) planes"], "method": "Every value is calculated by DFT, and not measured, in the plane-wave PAW program VASP 6.6.1. The cell has 144 sites, on a lattice from r²SCAN in our DFT code, with one mean-value k-point, a cutoff of 410 eV and the PAW files H, Hf_sv_GW, O and Zr_sv. The start is the lowest state of this charge in an earlier search of many sites, shapes and spins, in r²SCAN and HSE06. Its relaxation is in the meta-GGA r²SCAN, as a closed shell. That state's bonds, charges and core levels are used to choose at most three atoms, within 5.5 Å of the defect. On that structure, r²SCAN, the screened hybrid HSE06 and the GGA PBEsol give each one's binding energy as the difference of two total energies (ΔSCF), without and with a whole core hole. Its electron leaves the cell, the valence electrons relax, and the atoms and the other core electrons are held. The hole has no spin, and there is no spin–orbit coupling. Such an energy holds a constant of the PAW file, so only its shift is given, from a reference in the same supercell. Our own code aligns each cell with the perfect one by its far atoms' core levels, and takes out the potential of a charged defect's images, as Kumagai and Oba's point charges (Phys. Rev. B 89, 195205) in the crystal's calculated static permittivity. Bader charges are from critic2, with the smooth valence density summed in the whole density's basins, so they can differ from all-electron ones. The warm-ups start from neutral atoms' density, which in a charged cell draws a harmless warning from VASP's mixer (BRMIX).", "definitions": "A positive shift is to a higher binding energy. It's that between two peaks of one sample, with one Fermi level, in the limit of few defects. A defect that moves the Fermi level also moves all the peaks together, which isn't counted. A charged defect's own potential is counted, with no screening by free carriers or by a nearby defect of the other sign. The initial-state part is from the Kohn–Sham core level in the ground state, and the screening part is the rest, which is negative where the electrons screen the hole better than at the reference. The final state is the one that an SCF with a closed shell reached, and there are no satellites, widths or intensities. Few atoms lie beside a dilute defect, so a shift doesn't show that its peak could be seen. A small v is a vacancy.", "lab_check": "This method missed its lab check, whose mark was a mean miss of 25%. On 36 shifts of a host's atom with one or two known bonds changed, r²SCAN's mean miss was 0.63 eV, or 56% of the measured shifts' mean size (59% in HSE06 and 52% in PBEsol). Of the 34 that were measured at 0.3 eV or more, it gave 33 the right sign and 1 almost no shift, but it gave the smaller shift of Si–H in silicon the wrong sign. All are lines of O, C, Si, Ge or As, so no metal's line was checked, and none was measured at a lone defect in a bulk crystal. They are of the same bond at a surface, at an interface or in a film, where its strain, screening and charge differ. Our shift was too large in 13 of the 14 where our defect was charged (mostly O–H), and too small in 15 of the 22 where it was neutral. On 6 shifts between two forms of a guest, mostly in heavily doped or implanted samples, r²SCAN's mean miss was 2.55 eV (89%), with every sign right. Most of that miss is from two shifts in SiO₂ between forms of opposite charge, which it made about 2.5 times too large.", "known_error": "In our tests in r²SCAN, a cell about twice as large moved 35 shifts at 16 charged defects by a mean 0.02 eV (1.5% of their mean size) and at most 0.08, and 12 shifts at 6 neutral ones by a mean 0.04 eV (6%) and at most 0.15, at a deep defect in silicon. A cutoff of 600 eV with harder PAW files for the light elements moved 20 shifts by a mean 0.01 eV (0.7%). Like atoms' core levels in the perfect cells differ by up to 0.04 eV, and mostly by under 0.01, so a shift of under 0.1 eV means little. Searching 61 defects again, with three times the random moves, found a lower state at 7 of their 183 stable charges (4%).", "notes": ["H has no core level.", "In our tests on a few gas molecules, this PAW file for Hf, with its frozen core, made Hf 4f shifts from the HfO₂ molecule's line about 0.3 eV (19%) larger than all-electron ΔSCF's in PySCF."], "lines": [{"line": "Zr 3d", "atom": "Zr3", "which": "the Zr whose bonds the defect changes most, or one of several such, which is on or near a site of its own, 1.9 Å from the nearest part of the defect", "neighbours_in_r²SCAN": "2 H at 1.91 to 1.96 Å and 7 O at 2.09 to 2.75 Å", "Bader_charge_in_r²SCAN_e": 2.51, "against": "the line of Zr in the perfect crystal", "shift_eV": {"r²SCAN": -0.73, "HSE06": -0.79, "PBEsol": -0.72}, "agreement_between_methods": "The three methods agree on the sign. They span 0.07 eV, or 9% of their mean size.", "parts_in_r²SCAN_eV": {"initial_state": -0.38, "screening": -0.35}, "alignment_and_images_included_in_r²SCAN_eV": -0.21, "reference_sites_in_r²SCAN": [{"neighbours": "7 O at 2.04 to 2.26 Å", "Bader_charge_e": 2.67}]}, {"line": "O 1s", "atom": "O9", "which": "the O whose bonds the defect changes most, or one of several such, which is on or near a site of its own, 2.2 Å from the nearest part of the defect", "neighbours_in_r²SCAN": "2 Hf at 2.05 to 2.44 Å, 2 Zr at 2.09 to 2.33 Å and 2 O at 2.45 to 2.50 Å", "Bader_charge_in_r²SCAN_e": -1.31, "against": "the line of O on the same kind of site in the perfect crystal", "shift_eV": {"r²SCAN": -0.48, "HSE06": -0.47, "PBEsol": -0.41}, "shift_from_the_mean_line_of_all_its_sites_eV": {"r²SCAN": -0.7, "HSE06": -0.71, "PBEsol": -0.63}, "agreement_between_methods": "The three methods agree on the sign. They span 0.07 eV, or 15% of their mean size.", "parts_in_r²SCAN_eV": {"initial_state": -0.41, "screening": -0.07}, "alignment_and_images_included_in_r²SCAN_eV": -0.21, "reference_sites_in_r²SCAN": [{"share": 0.25, "neighbours": "2 Hf at 2.12 to 2.24 Å and 2 Zr at 2.15 to 2.26 Å", "Bader_charge_e": -1.34, "shift_from_the_mean_eV": 0.21}, {"share": 0.25, "neighbours": "2 Hf at 2.13 to 2.25 Å and 2 Zr at 2.13 to 2.26 Å", "Bader_charge_e": -1.34, "shift_from_the_mean_eV": 0.23}, {"share": 0.25, "neighbours": "2 Hf at 2.04 to 2.13 Å and 1 Zr at 2.17 Å", "Bader_charge_e": -1.32, "shift_from_the_mean_eV": -0.22}, {"is_this_atom's": true, "share": 0.25, "neighbours": "2 Zr at 2.04 to 2.16 Å and 1 Hf at 2.13 Å", "Bader_charge_e": -1.32, "shift_from_the_mean_eV": -0.22}]}, {"line": "Hf 4f", "atom": "Hf4", "which": "the Hf whose bonds the defect changes most, or one of several such, which is on or near a site of its own, 2.0 Å from the nearest part of the defect", "neighbours_in_r²SCAN": "1 H at 2.02 Å and 7 O at 2.06 to 2.26 Å", "Bader_charge_in_r²SCAN_e": 2.59, "against": "the line of Hf in the perfect crystal", "shift_eV": {"r²SCAN": -0.58, "HSE06": -0.62, "PBEsol": -0.56}, "agreement_between_methods": "The three methods agree on the sign. They span 0.06 eV, or 10% of their mean size.", "parts_in_r²SCAN_eV": {"initial_state": -0.47, "screening": -0.11}, "alignment_and_images_included_in_r²SCAN_eV": -0.21, "reference_sites_in_r²SCAN": [{"neighbours": "7 O at 2.04 to 2.25 Å", "Bader_charge_e": 2.66}]}], "structure_in_r²SCAN": {"shape": "One H lies between the sites, with 2 Zr at 1.91 to 2.12 Å, 4 O at 2.09 to 2.29 Å, 1 Hf at 2.13 Å and 1 H at 2.14 Å. One H lies between the sites, with 2 Zr at 1.96 to 2.17 Å, 1 Hf at 2.02 Å, 1 H at 2.14 Å and 3 O at 2.17 to 2.29 Å. Those two atoms are 2.14 Å apart. Of the host's other atoms, these have drawn together: O–Zr from 3.45 to 2.74 Å and O–Hf from 3.28 to 2.44 Å.", "largest_force_eV_per_Å": 0.03, "triplet_above_the_closed_shell_at_this_structure_and_k_point_eV": 4.19, "nearest_and_most_shifted_atoms": {"columns": "atom, x, y and z (Å from the defect's middle), Bader charge (e), and initial-state shift (eV; Hf 4f, O 1s and Zr 3d) from its own site in the perfect crystal, or for one of the defect's own atoms from its reference", "rows": ["H1 0.762 -0.754 0.011 -0.51 –", "H2 -0.762 0.754 -0.011 -0.53 –", "Zr3 1.122 1.064 -0.446 +2.51 -0.38", "Hf4 -1.032 1.317 1.905 +2.59 -0.47", "O5 -0.039 -2.559 0.694 -1.32 -0.36", "Zr6 -1.211 -1.300 -0.552 +2.61 -0.08", "Hf7 1.548 -1.387 1.882 +2.62 -0.08", "O8 0.885 0.572 1.727 -1.30 -0.28", "O9 -0.235 -0.087 -1.943 -1.31 -0.41", "O10 -1.845 -0.515 1.406 -1.32 -0.18", "O11 2.316 -0.256 -1.541 -1.31 -0.40", "O12 0.061 2.775 0.674 -1.33 -0.44", "O13 -2.617 2.280 0.625 -1.35 -0.13", "O14 0.319 -2.529 -1.880 -1.32 -0.41", "O15 0.233 2.501 -1.892 -1.36 -0.21", "O16 3.293 -0.373 1.125 -1.33 -0.12", "O17 2.895 -2.751 -1.926 -1.34 -0.39", "O18 0.178 2.735 3.186 -1.33 -0.41", "O19 2.960 2.377 -2.013 -1.31 -0.57"]}, "primitive_cell_Å": ["0.0000 5.0511 0.0000", "-0.0077 0.0000 5.0781", "5.2654 0.0000 -0.0080"], "supercell_matrix": [[-2, 1, -1], [1, -2, -1], [-1, -2, 1]], "nearest_image_Å": 12.5}, "run_times": ["r²SCAN relaxation in VASP, with core levels and a triplet's single point (146 atoms): 941 s on 16 vCPUs (AMD EPYC).", "r²SCAN relaxation of the perfect cell in VASP, with core levels (144 atoms): 748 s on 16 vCPUs (AMD EPYC).", "r²SCAN single point in VASP, and its Bader charges in critic2, 2 runs (144 to 146 atoms): 183 to 243 s each on 16 vCPUs (AMD EPYC).", "r²SCAN single points without a core hole and with each, in VASP, from a semilocal warm-up, 4 runs (144 to 146 atoms): 438 to 1,257 s each on 16 vCPUs (AMD EPYC, Intel Xeon).", "HSE06 single point without a core hole, in VASP, from a semilocal warm-up, 2 runs (144 to 146 atoms): 1,276 to 1,694 s each on 16 vCPUs (AMD EPYC).", "HSE06 single point with a core hole, in VASP, from a semilocal warm-up, 9 runs (144 to 146 atoms): 953 to 1,852 s each on 16 vCPUs (AMD EPYC, Intel Xeon).", "PBEsol single points without a core hole and with each, in VASP, from a semilocal warm-up, 4 runs (144 to 146 atoms): 208 to 577 s each on 16 vCPUs (AMD EPYC).", "PBEsol single point without a core hole, in VASP, from a semilocal warm-up (144 atoms): 122 s on 16 vCPUs (AMD EPYC)."]}